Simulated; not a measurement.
{"formula": "Pr5B2C5", "space_group": "P4/ncc", "property": "surface energy and work function", "of": {"face": "(0 0 1)", "termination": "Pr4C, with 4 C at 0.32 Å beneath it as cut"}, "method": {"name": "r²SCAN on a slab", "program": "our DFT code", "known_error": "In our r²SCAN tests, work functions were 0.2 eV too low on average and up to 0.7 (37 faces of 16 crystals), and five elements' mean surface energies within 21% of measurement; compounds' are untested."}, "notes": ["The surface stress is rough: in our test on one face of a metal, it went from 0.8 to 1.9 N/m with the mesh and the thickness.", "The cut breaks 26.5 Pr–Pr (3.59 to 3.77 Å) and 13.2 Pr–C (2.56 to 2.65 Å) bonds per nm², for the two new faces together.", "The slab is bare and stoichiometric. A learned potential (PET-OMat) chose its cut and starting positions, from which r²SCAN relaxed it. A reconstruction may have been missed, and no other thickness was tried.", "The remaining notes are on the crystal's structure and ground state.", "Pr is calculated as trivalent, with its 4f electrons held in the core, so their moment and levels are left out. Its PAW file is pslibrary's, regenerated with an added f projector that was set by agreement with VASP."], "caution": "Some of these results are doubtful; see the notes after them.", "values": {"surface_energy_J_per_m2": 1.18, "work_function_eV": 2.72, "tensile_surface_stress_averaged_over_directions_N_per_m": 3.0, "outer_atoms_move_out_from_slab_middle_A": {"Pr": 0.21, "C": 0.01}}, "structure": {"origin_choice": 2, "cell": {"a": 8.692, "c": 11.072}, "sites": [["Pr", "4c", 0.25, 0.25, 0.1441], ["Pr", "16g", 0.0361, 0.6571, 0.1015], ["B", "8f", 0.0939, 0.9061, 0.25], ["C", "4c", 0.25, 0.25, 0.405], ["C", "16g", 0.0506, 0.6455, 0.8707]], "relaxed_in": "r²SCAN", "starting_structure": "a measured one from the Crystallography Open Database", "slab": {"atoms": 48, "thickness_A": 11.1, "surface_cell": {"a": 8.69, "b": 8.69, "gamma": 90.0}}}, "ground_state": {"method": "r²SCAN", "program": "our DFT code", "energy_above_hull_meV_per_atom": 9, "magnetic_order_without_4f_moments": "none"}, "notes_on_the_results": {"notes": ["Those differ slightly, which adds to the error of any difference between the runs, and can by itself fail a check.", "The remaining notes are on the crystal's structure and ground state.", "Its volume ends 7% larger than in the measured structure from which it began, which is beyond the usual error."]}, "run_times": {"this_property": ["The learned potential PET-OMat, first guess at the structure, which DFT may not use (48 atoms): 14 s on 4 vCPUs (AMD EPYC).", "The learned potential PET-OMat, screening and relaxations of candidate slabs, 4 runs: from 3.1 min (at most 112 atoms, 1 face) to 19 min (at most 200 atoms, 8 faces) on 16 vCPUs (AMD EPYC), summing to 33 min.", "Our DFT code, r²SCAN relaxation in a fixed cell, 3 runs (cell with vacuum): from 59 s (48 atoms, 25 k-points, 7 steps) to 4.8 min (96 atoms, 15 k-points, 8 steps) on 16 vCPUs (Intel Xeon), summing to 8.0 min.", "Our DFT code, r²SCAN single point (48 atoms, 49 k-points, cell with vacuum): 2.1 min on 16 vCPUs (Intel Xeon).", "Our DFT code, r²SCAN single point, 5 runs: from 48 s (48 atoms, 294 k-points) to 4.7 min (96 atoms, 28 k-points, cell with vacuum) on 16 vCPUs (Intel Xeon), summing to 12 min.", "Together these used 15 vCPU-hours.", "These runs were for 3 cuts of its faces together."]}}